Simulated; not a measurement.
{"formula": "Sc2HgTl", "space_group": "Fm-3m", "property": "Bader charges", "method": {"name": "r²SCAN, with Bader's analysis of the density", "program": "our DFT code", "known_error": "In our tests on over 100 crystals, our DFT code's and VASP's mean charges of an element differed by 0.01 e in the median, and by about 0.3 e at most, in perchlorates, where our DFT code's match a calculation with all the electrons."}, "notes": ["A Bader charge is not an oxidation state: in a salt it's usually smaller, and in an alloy it also counts how the atoms share the space.", "Our own script averages the atoms' charges, and gives any maximum of the density on a bond between two like atoms of a non-metal or metalloid to those atoms.", "Electrons between the atoms, as in an electride, count as an atom's unless the density has a maximum there.", "The values leave out spin–orbit coupling."], "caution": "The crystal's structure or ground state is in some doubt; see the notes after the results.", "structure": {"cell": {"a": 7.077}, "sites": [["Sc", "8c", 0.25, 0.25, 0.25], ["Hg", "4a", 0, 0, 0], ["Tl", "4b", 0.5, 0.5, 0.5]], "relaxed_in": "r²SCAN", "starting_structure": "a calculated one from the Materials Project"}, "values": {"mean_charges_e": {"Sc": 1.44, "Hg": -1.45, "Tl": -1.43}, "mean_basin_volumes_Å3": {"Sc": 13.0, "Hg": 30.7, "Tl": 32.0}}, "ground_state": {"method": "r²SCAN", "program": "our DFT code", "energy_above_hull_meV_per_atom": 2, "magnetic_order": "ferromagnetic"}, "notes_on_the_results": {"notes": ["The remaining notes are on the crystal's structure and ground state.", "DFT often gives a metal weak moments that the real one lacks, so this one's may not be real.", "Spin–orbit coupling takes the ground state's density of states at the Fermi level from 0.53 to 0.64 per eV per atom."]}, "run_times": {"this_property": ["Our DFT code, r²SCAN single point with Bader charges (4 atoms, 14×14×14 k-mesh, spin-polarised): 34 s on 4 vCPUs (Intel Xeon)."]}}